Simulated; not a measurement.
{"formula": "Na2Ca3Al2F14", "space_group": "I2_13", "property": "second-order optical susceptibility", "method": {"name": "r²SCAN perturbation theory to third order, for the electrons at low frequency with the ions held", "program": "The DFT code, with our own scripts for the figures over directions", "known_error": "In our tests on 17 crystals with gaps over 1.5 eV in r²SCAN, a main entry was typically 15% from the one measured with infrared light and at worst 3 times it, in NaNO₂, and small entries were far rougher."}, "notes": ["The response has local fields but no excitons, and keeps r²SCAN's own gap, which is about 8.2 eV on its k-mesh, though a mesh can miss the band edges.", "d is half of χ⁽²⁾, in Voigt's notation with x, y and z along a, b and c. Symmetry, and Kleinman's at low frequency, gives the entries that aren't listed, and all change sign in the inverted crystal.", "A powder's d is Kurtz and Perry's root mean square over orientations, which ignores phase matching. The largest d is a size, without its sign.", "Miller's ratio is the powder's d over the cube of the mean linear susceptibility.", "A direction in square brackets is a lattice vector's.", "The remaining notes are on the crystal's structure and ground state.", "The gap of a halide in r²SCAN is typically 25 to 35% too narrow, by our tests."], "values": {"powder_d_pm_per_V": 0.03, "largest_d_with_pump_and_harmonic_polarised_alike_pm_per_V": 0.04, "light_polarised_for_that_d": "along [111]", "d_pm_per_V": {"d14": 0.04}, "refractive_index": 1.406, "miller_ratio_pm_per_V": 0.034}, "structure": {"cell": {"a": 10.201}, "sites": [["Na", "8a", 0.0844, 0.0844, 0.0844], ["Ca", "12b", 0.4663, 0, 0.25], ["Al", "8a", 0.2472, 0.2472, 0.2472], ["F", "8a", 0.4605, 0.4605, 0.4605], ["F", "24c", 0.1194, 0.136, 0.3058], ["F", "24c", 0.1364, 0.3631, 0.8142]], "relaxed_in": "r²SCAN", "starting_structure": "a measured one from the Crystallography Open Database"}, "ground_state": {"method": "r²SCAN", "program": "dft", "energy_above_hull_meV_per_atom": 0, "magnetic_order": "none"}, "run_times": {"this_property": ["r²SCAN DFPT Raman tensors and χ⁽²⁾ with their ground state (42 atoms, 2×2×2 k-mesh, further k-points of its own for the field's response): 93 s on 16 vCPUs (Intel Xeon)."]}}